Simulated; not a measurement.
{"material": "amorphous SiO₂/largely crystalline HfO₂ with an oxide layer of 75% Sr and 25% Nb", "family": "dipole layers between amorphous silica and largely crystalline hafnia", "design": {"dopant": "Nb", "codopant": "Sr", "share": 75}, "added_cations_1e14_per_cm2": {"Nb": 1.81, "Sr": 5.44}, "method": "Learned potentials made this structure. NEP89 quenched the two films, and PET-MAD relaxed them, and then, with every mass set to 25 u, melted the middle of the stack at 5000 K, held it at 3200 K for 4.5 ps, cooled it to 1400 K in 9 ps and then to 100 K, and relaxed it. r²SCAN at 500 eV (PAW, Γ point, dipole correction) then relaxed it for up to 12 steps, towards 0.12 eV/Å. Atoms tagged 0 stayed where the potentials put them, and those tagged 2 moved as one body. The undoped stacks' and crystalline oxides' values were calculated beforehand in the DFT code, with the same PAW files. A threshold shift is the vacuum step of a blank, which is the same stack with a layer of HfO₂, less this stack's.", "check_against_measurements": "This method missed its check: for six elements, differences between mean shifts were 0.32 V off, where 0.25 was allowed and predicting no change gives 0.44. That supports a large change's direction, and not its size. The other quantities are unchecked. No measured shift was compared for Nb. Measured with Sr alone, in other stacks: the most negative of five caps of unknown dose (Kirsch et al., Applied Physics Letters, 2008), whose shifts were 0.25 to 0.6 V in size (Sivasubramani et al., VLSI Symposium 2007).", "limits": "There is no silicon channel, gate metal or fixed charge, and the layer was put at the interface by hand. The potentials have no explicit long-range electrostatics. PET-MAD's energies favour large dipoles more than r²SCAN's do, so it probably exaggerates differences between layers. The slab's free faces can set its gap. The melt's height is fixed by an assumed volume for each oxide, which the added thickness mostly repeats.", "note": "This is one small glass. Its step scatters from glass to glass by 0.6 to 1.2 V, depending on the layer, so only the mean of many is a prediction. A state's shares are as the DFT code divides it among the atoms, and another division would give other shares.", "zero_of_the_shifts": "The blank only adds HfO₂ to HfO₂, which should shift nothing, yet its vacuum step lies 0.26 ± 0.05 V from that of the stack with no layer, for an unknown cause. So the zero of these shifts is unsure by about that much, and those from the blank were mostly more negative than the measured ones.", "threshold_shift_of_all_cells_V": {"mean": -0.974, "standard_error": 0.083, "cells": 128, "mean_from_the_stack_with_no_layer": -0.709}, "r2SCAN": {"vacuum_step_hafnia_less_silica_eV": -0.099, "slab_gap_eV": 3.507, "highest_filled_state_shares": {"O": 0.95, "Si": 0.0, "Hf": 0.04, "Sr": 0.01, "Nb": 0.0}, "lowest_empty_state_shares": {"O": 0.32, "Si": 0.0, "Hf": 0.06, "Sr": 0.0, "Nb": 0.62}, "threshold_shift_V": -0.866, "largest_force_left_eV_per_angstrom": 0.101, "dopants": {"Nb": {"effective_coordination_number": 4.42, "oxygen_bond_angstrom": 1.913, "share_of_its_oxygens_on_Si": 0.0, "share_of_its_oxygens_on_Hf": 0.8}, "Sr": {"effective_coordination_number": 4.88, "oxygen_bond_angstrom": 2.504, "share_of_its_oxygens_on_Si": 0.62, "share_of_its_oxygens_on_Hf": 0.38}}, "Si_O_Si_bridges": 42, "oxygens_on_one_Si": 12, "O_O_bonds": 0}, "HSE06_on_that_structure": {"vacuum_step_hafnia_less_silica_eV": -0.207, "slab_gap_eV": 4.601}, "structure_from_the_learned_potentials": {"cell_angstrom": [10.5, 10.5, 29.0], "elements": "O Si Si Si O O O Si O O O O O O O Si O O Si Si O O Si O O Si O O Si O Si O Si O Si O O O Si O O O O O Si Si O O O Si O O O O Si O O Si O O O O O Si O Si O Si Si Si O O O O Hf O O O Hf Hf O Hf O Hf Hf O O Hf O O O O Hf O O O O Hf Hf O O O Hf O O Hf O O O O Hf O Hf Hf O O Hf Hf Hf O O O O O O O O O Hf O O Hf Hf Hf Hf O O O O Hf O O O O O O Sr O Nb Sr O O Nb O Sr Sr O O O O O Sr Sr", "tags": "0001010110010101001110110111000101111000000100001001010101111010110001011212121111122222121211121222222211212221121212112122121111212212112221111111111111111111111", "positions_angstrom": [[7.743, 0.365, 5.419], [9.655, 6.299, 8.038], [7.18, 1.645, 6.294], [8.238, 6.389, 10.822], [1.966, 5.513, 5.621], [2.332, 3.621, 9.43], [10.245, 7.582, 7.253], [2.208, 8.676, 10.066], [1.419, 9.656, 11.14], [6.762, 8.245, 5.224], [7.498, 1.3, 7.872], [10.342, 3.078, 9.985], [8.402, 5.485, 7.387], [5.714, 9.273, 12.074], [0.429, 5.288, 7.959], [9.445, 0.117, 13.31], [3.124, 0.401, 6.645], [3.268, 7.054, 7.383], [9.278, 5.256, 13.562], [7.91, 2.547, 14.107], [7.071, 5.282, 10.58], [9.973, 4.476, 5.668], [5.409, 5.465, 10.872], [5.34, 6.695, 11.918], [5.882, 6.712, 7.212], [7.001, 5.9, 15.622], [7.724, 7.875, 11.074], [7.241, 10.244, 10.016], [1.796, 0.036, 7.515], [5.55, 1.588, 6.095], [4.544, 6.226, 7.97], [10.078, 4.164, 16.206], [3.195, 3.532, 8.062], [9.266, 6.489, 9.576], [1.433, 0.586, 11.903], [2.392, 0.72, 13.164], [6.833, 2.264, 12.967], [1.057, 1.199, 8.41], [6.973, 10.341, 8.421], [4.412, 6.795, 5.085], [4.245, 4.676, 7.588], [9.366, 8.758, 5.233], [4.045, 2.17, 8.171], [3.733, 8.566, 10.672], [7.913, 9.271, 5.814], [8.308, 4.665, 5.99], [7.144, 5.593, 5.186], [2.264, 9.379, 8.561], [10.329, 0.939, 12.177], [2.872, 6.86, 5.806], [5.365, 10.351, 8.063], [4.774, 6.191, 9.54], [7.734, 9.245, 7.462], [3.629, 7.912, 13.327], [6.051, 6.814, 5.6], [1.965, 1.705, 10.861], [7.751, 3.126, 5.964], [7.181, 9.342, 11.433], [10.305, 9.633, 14.172], [8.946, 3.662, 13.39], [8.055, 5.892, 14.393], [1.903, 3.441, 7.05], [9.207, 5.816, 11.997], [0.908, 4.65, 6.527], [1.513, 7.271, 10.025], [4.513, 8.103, 12.026], [0.64, 10.018, 6.544], [0.274, 8.526, 6.053], [4.538, 0.976, 7.213], [1.199, 2.353, 9.584], [1.712, 7.989, 5.415], [8.182, 10.085, 12.432], [9.097, 4.094, 19.246], [2.181, 5.797, 22.094], [10.353, 2.259, 19.678], [10.154, 2.302, 21.887], [8.738, 0.791, 19.956], [2.182, 9.298, 22.096], [5.116, 2.566, 19.699], [0.711, 5.813, 16.034], [1.192, 2.574, 18.254], [4.783, 5.674, 19.771], [0.03, 9.084, 18.188], [3.648, 9.296, 23.494], [6.312, 0.553, 22.392], [7.427, 2.305, 22.095], [4.9, 5.803, 21.91], [6.312, 7.551, 22.392], [4.698, 2.072, 15.422], [4.943, 0.55, 23.867], [5.622, 5.135, 15.171], [7.758, 4.053, 23.911], [9.702, 9.519, 19.924], [9.193, 1.786, 17.823], [0.873, 4.092, 20.296], [7.425, 9.303, 22.097], [6.763, 7.415, 16.173], [3.648, 2.296, 23.494], [8.904, 2.302, 23.475], [10.197, 7.552, 23.842], [7.756, 0.554, 23.91], [10.153, 5.801, 21.887], [3.647, 5.797, 23.492], [4.899, 9.302, 21.911], [0.664, 7.554, 20.26], [2.422, 4.112, 18.348], [2.5, 7.546, 23.91], [3.625, 3.904, 20.04], [2.5, 4.047, 23.91], [4.943, 7.548, 23.867], [1.068, 0.547, 22.375], [6.181, 4.132, 20.29], [1.85, 7.871, 18.503], [1.068, 4.046, 22.372], [4.039, 2.491, 17.916], [2.499, 0.546, 23.915], [5.483, 3.573, 16.622], [8.904, 5.8, 23.474], [8.622, 3.627, 17.298], [0.727, 5.761, 18.255], [10.198, 4.048, 23.843], [7.678, 9.172, 19.123], [10.195, 0.551, 23.842], [4.943, 4.05, 23.868], [5.496, 10.388, 17.877], [4.9, 2.303, 21.911], [5.929, 0.669, 20.237], [6.616, 2.541, 18.085], [5.212, 9.304, 19.664], [3.391, 9.049, 19.016], [2.182, 2.295, 22.096], [7.509, 0.592, 18.293], [1.067, 7.548, 22.372], [8.904, 9.301, 23.475], [8.353, 8.094, 17.319], [7.427, 5.802, 22.095], [7.327, 5.105, 17.003], [4.844, 4.989, 17.885], [7.758, 7.551, 23.909], [6.312, 4.052, 22.393], [10.153, 9.301, 21.887], [2.448, 4.794, 16.442], [0.722, 0.467, 20.26], [8.236, 10.011, 16.766], [4.466, 9.623, 15.444], [8.896, 1.261, 14.348], [2.118, 9.231, 14.497], [4.768, 4.105, 11.318], [4.168, 0.539, 16.501], [4.239, 7.08, 15.668], [5.79, 7.458, 20.157], [3.014, 6.334, 19.141], [10.076, 5.729, 19.768], [1.976, 7.55, 16.511], [4.388, 2.299, 12.901], [0.005, 0.496, 16.36], [0.276, 5.634, 14.003], [9.688, 7.113, 16.348], [8.805, 6.844, 19.081], [2.376, 0.334, 16.512], [7.41, 2.962, 15.59], [1.03, 5.287, 10.834], [8.26, 2.5, 10.95]]}, "structure_after_r2SCAN": {"cell_angstrom": [10.5, 10.5, 29.0], "elements": "O Si Si Si O O O Si O O O O O O O Si O O Si Si O O Si O O Si O O Si O Si O Si O Si O O O Si O O O O O Si Si O O O Si O O O O Si O O Si O O O O O Si O Si O Si Si Si O O O O Hf O O O Hf Hf O Hf O Hf Hf O O Hf O O O O Hf O O O O Hf Hf O O O Hf O O Hf O O O O Hf O Hf Hf O O Hf Hf Hf O O O O O O O O O Hf O O Hf Hf Hf Hf O O O O Hf O O O O O O Sr O Nb Sr O O Nb O Sr Sr O O O O O Sr Sr", "tags": "0001010110010101001110110111000101111000000100001001010101111010110001011212121111122222121211121222222211212221121212112122121111212212112221111111111111111111111", "positions_angstrom": [[7.743, 0.365, 5.419], [9.655, 6.299, 8.038], [7.18, 1.645, 6.294], [8.206, 6.425, 10.786], [1.966, 5.513, 5.621], [2.326, 3.627, 9.421], [10.245, 7.582, 7.253], [2.188, 8.673, 10.061], [1.345, 9.655, 11.082], [6.762, 8.245, 5.224], [7.498, 1.3, 7.872], [10.331, 3.108, 9.954], [8.402, 5.485, 7.387], [5.684, 9.294, 12.077], [0.429, 5.288, 7.959], [9.406, 0.166, 13.286], [3.124, 0.401, 6.645], [3.268, 7.054, 7.383], [9.212, 5.303, 13.499], [7.836, 2.596, 14.032], [7.042, 5.317, 10.541], [9.973, 4.476, 5.668], [5.386, 5.495, 10.863], [5.314, 6.718, 11.909], [5.882, 6.712, 7.212], [6.903, 6.003, 15.492], [7.685, 7.903, 11.044], [7.212, 10.255, 10.013], [1.796, 0.036, 7.515], [5.55, 1.588, 6.095], [4.544, 6.226, 7.97], [9.937, 4.27, 16.118], [3.195, 3.532, 8.062], [9.241, 6.536, 9.55], [1.392, 0.576, 11.858], [2.365, 0.691, 13.104], [6.799, 2.261, 12.868], [1.057, 1.199, 8.41], [6.973, 10.341, 8.421], [4.412, 6.795, 5.085], [4.245, 4.676, 7.588], [9.366, 8.758, 5.233], [4.045, 2.17, 8.171], [3.697, 8.602, 10.698], [7.913, 9.271, 5.814], [8.308, 4.665, 5.99], [7.144, 5.593, 5.186], [2.264, 9.379, 8.561], [10.297, 0.955, 12.134], [2.872, 6.86, 5.806], [5.365, 10.351, 8.063], [4.761, 6.235, 9.533], [7.734, 9.245, 7.462], [3.594, 7.917, 13.338], [6.051, 6.814, 5.6], [1.946, 1.704, 10.835], [7.751, 3.126, 5.964], [7.149, 9.363, 11.435], [10.257, 9.696, 14.171], [8.865, 3.716, 13.315], [7.974, 5.973, 14.275], [1.903, 3.441, 7.05], [9.186, 5.842, 11.931], [0.908, 4.65, 6.527], [1.53, 7.25, 10.005], [4.483, 8.123, 12.047], [0.64, 10.018, 6.544], [0.274, 8.526, 6.053], [4.538, 0.976, 7.213], [1.185, 2.37, 9.571], [1.712, 7.989, 5.415], [8.15, 10.102, 12.423], [8.955, 4.207, 19.157], [2.003, 5.924, 22.005], [10.194, 2.374, 19.594], [9.976, 2.429, 21.798], [8.588, 0.904, 19.871], [2.004, 9.425, 22.008], [4.978, 2.684, 19.601], [0.599, 5.899, 15.957], [1.033, 2.686, 18.167], [4.64, 5.796, 19.674], [-0.116, 9.183, 18.086], [3.47, 9.423, 23.405], [6.134, 0.68, 22.303], [7.249, 2.432, 22.006], [4.721, 5.93, 21.821], [6.134, 7.678, 22.304], [4.582, 2.184, 15.31], [4.764, 0.677, 23.778], [5.524, 5.242, 15.047], [7.58, 4.18, 23.822], [9.564, 9.637, 19.832], [9.05, 1.895, 17.747], [0.721, 4.218, 20.204], [7.246, 9.43, 22.008], [6.677, 7.522, 16.037], [3.469, 2.423, 23.405], [8.726, 2.428, 23.386], [10.018, 7.679, 23.753], [7.578, 0.681, 23.821], [9.975, 5.928, 21.798], [3.468, 5.924, 23.403], [4.721, 9.429, 21.822], [0.502, 7.668, 20.163], [2.27, 4.223, 18.276], [2.321, 7.673, 23.822], [3.489, 4.021, 19.934], [2.322, 4.174, 23.821], [4.765, 7.675, 23.779], [0.89, 0.674, 22.286], [6.026, 4.25, 20.191], [1.697, 7.968, 18.418], [0.889, 4.173, 22.284], [3.912, 2.636, 17.801], [2.321, 0.673, 23.826], [5.355, 3.695, 16.521], [8.726, 5.927, 23.386], [8.484, 3.732, 17.217], [0.575, 5.861, 18.156], [10.02, 4.175, 23.754], [7.561, 9.271, 19.018], [10.017, 0.678, 23.754], [4.765, 4.177, 23.78], [5.35, 10.502, 17.808], [4.722, 2.43, 21.822], [5.777, 0.789, 20.15], [6.481, 2.657, 17.981], [5.046, 9.426, 19.593], [3.238, 9.138, 18.934], [2.004, 2.422, 22.008], [7.372, 0.698, 18.2], [0.889, 7.675, 22.284], [8.725, 9.428, 23.386], [8.258, 8.213, 17.204], [7.248, 5.929, 22.007], [7.21, 5.208, 16.875], [4.743, 5.148, 17.776], [7.579, 7.678, 23.82], [6.134, 4.179, 22.304], [9.974, 9.428, 21.798], [2.331, 4.89, 16.369], [0.575, 0.585, 20.159], [8.105, 10.137, 16.67], [4.387, 9.734, 15.375], [8.856, 1.341, 14.284], [2.057, 9.262, 14.475], [4.749, 4.12, 11.269], [4.063, 0.659, 16.408], [4.144, 7.12, 15.721], [5.627, 7.583, 20.061], [2.859, 6.422, 19.039], [9.928, 5.838, 19.682], [1.853, 7.633, 16.443], [4.366, 2.234, 12.806], [-0.081, 0.645, 16.316], [0.221, 5.672, 13.917], [9.577, 7.211, 16.232], [8.678, 6.935, 18.94], [2.28, 0.409, 16.444], [7.3, 3.04, 15.486], [1.05, 5.293, 10.912], [8.219, 2.591, 10.894]]}, "run_times": ["melt and quench of 2 cells with the learned potential PET-MAD, 64 runs (163 atoms): 3,030 to 8,620 s each on 4 vCPUs (AMD EPYC, Intel Xeon).", "r²SCAN relaxation, 128 runs (163 atoms): 146 to 1,236 s each on 16 vCPUs (AMD EPYC, Intel Xeon).", "HSE06 single point, 4 runs (163 atoms): 432 to 804 s each on 16 vCPUs (AMD EPYC)."]}